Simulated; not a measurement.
{"formula": "RbCeSe4", "space_group": "P4/nbm", "property": "magnetic ground state among collinear orders", "method": {"name": "r²SCAN+rVV10", "program": "dft", "known_error": "On compounds of Ce, Yb and the actinides in our tests, it told rightly whether a magnet has a net moment or is an antiferromagnet in 29 of 41, and gave moments to 30 of 43 that have no magnetic order. Its competing phases and elements may have used any of our builds. Put on one zero, their energies agreed within 0.13 meV per atom in nine of ten, but about one magnetic run in fifty ended in another state."}, "notes": ["The moments are spins alone, and a site's is that within a sphere whose radius is about 0.4 of its atom's shortest bond.", "r²SCAN leaves the 4f electron of trivalent Ce at the Fermi level, which can make an insulator a metal. A partly filled 4f shell has several states in r²SCAN, and a calculation can end in one that is up to 0.1 eV per atom above the lowest.", "Beside the open 4f shell of trivalent Ce, Eu or Yb, the gap in r²SCAN+rVV10 usually opens at the 4f levels, and was 4 to 8 times too narrow in our tests on five oxides.", "The moment on Ce is the spin alone, without the orbital moment, which opposes the spin and is usually larger."], "caution": "Some of these results are doubtful; see the notes after them.", "structure": {"origin_choice": 2, "cell": {"a": 6.397, "c": 8.573}, "sites": [["Rb", "2a", 0.25, 0.25, 0], ["Ce", "2b", 0.25, 0.25, 0.5], ["Se", "8m", 0.1174, 0.8826, 0.2924]], "relaxed_in": "r²SCAN+rVV10", "starting_structure": "a calculated one from the Alexandria database"}, "values": {"magnetic_order": "ferromagnetic", "kind_of_order_is_decided_in_this_method": false, "net_moment_μB_per_formula_unit": 1.0, "magnetisation_T": 0.066, "site_moments_μB": {"Ce": 0.95}, "list_of_orders": [{"order": "spins opposed in half of the Ce–Ce pairs at 4.52 Å, all at 6.40 Å and none at 8.57 Å", "energy_meV_per_magnetic_atom": -0.9}, {"order": "spins opposed in half of the Ce–Ce pairs at 4.52 Å, all at 6.40 Å and all at 8.57 Å", "energy_meV_per_magnetic_atom": -0.9}, {"order": "spins opposed in half of the Ce–Ce pairs at 4.52 Å, half at 6.40 Å and none at 8.57 Å", "energy_meV_per_magnetic_atom": -0.5}, {"order": "spins opposed in all of the Ce–Ce pairs at 4.52 Å, none at 6.40 Å and all at 8.57 Å", "energy_meV_per_magnetic_atom": -0.3}, {"order": "parallel spins", "energy_meV_per_magnetic_atom": 0}]}, "ground_state": {"method": "r²SCAN+rVV10", "program": "dft", "energy_above_hull_meV_per_atom": 23}, "notes_on_the_results": {"notes": ["By their coarse meshes of k-points, the list's energies can be several meV off.", "The lowest orders that were compared lie within 1 meV per magnetic atom of each other, so in this method the crystal would order only below about 10 K, if at all, unless other pairs of spins couple more strongly.", "The magnetic order is undecided, since the lowest states are too close to rank with confidence. One of them has opposed spins and no net moment, and the values are for another.", "This is the lowest state found from nine collinear starts. The list's distances and energies, per Ce, are from rougher runs with fewer k-points, on the structure relaxed from parallel spins. With the two compared states relaxed and with the full k-points, the lowest of them no longer lies lower. In the rougher runs, an opposed order at −0.9 meV per Ce has a gap in r²SCAN+rVV10 that is 0.16 eV wider than parallel spins'. The list leaves out further states, from −0.3 up."]}}